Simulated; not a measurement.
{"formula": "ZnGa8Al2", "space_group": "C2/m", "property": "relaxed structure and formation energy", "method": {"name": "r²SCAN", "program": "dft", "known_error": "On alloys and other crystals with few anions or none in our tests, it missed measured formation enthalpies by 0.05 eV per atom and volumes by 1.5% on average. Its competing phases and elements may have used any of our builds. Put on one zero, their energies agreed within 0.13 meV per atom in nine of ten, but about one magnetic run in fifty ended in another state."}, "notes": ["The hull is built from a list of measured and predicted phases of these elements, in the same method. Most of those were relaxed by a learned potential and then loosely by DFT, which in a few left the potential's cell as it was.", "The states at the Fermi level are averaged over about 0.1 eV.", "A label such as Ga1 counts that element's sites, in the structure's order.", "The formation energy is relative to hcp Zn, α-Ga and fcc Al.", "Our list of phases has no other structure of this formula, so none was compared."], "values": {"formation_energy_eV_per_atom": 0.108, "energy_above_hull_meV_per_atom": 108, "cohesive_energy_eV_per_atom": 2.74, "band_gap_eV": 0.0, "states_at_fermi_level_per_eV_per_atom": 0.34, "unenhanced_sommerfeld_coefficient_mJ_per_K2_per_mol_of_atoms": 0.8, "density_g_per_cm3": 5.77, "volume_Å3_per_atom": 17.73, "magnetic_order": "none", "dimensions_of_bonding": 3, "is_polar": false, "nearest_neighbours_Å": {"Ga–Ga": 2.54, "Zn–Ga": 2.59, "Ga–Al": 2.7}, "neighbours": {"Zn": "8 Ga (2 at 2.59, 4 at 2.63 and 2 at 2.65 Å) [cube]", "Ga1": "1 Zn at 2.65 Å, 7 Ga at 2.78 to 3.15 Å and 2 Al at 2.82 Å", "Ga2": "1 Zn at 2.59 Å, 3 Al (2 at 2.70 and 1 at 2.80 Å) and 6 Ga at 2.77 to 2.96 Å", "Ga3": "4 Al (1 at 2.79, 2 at 2.92 and 1 at 2.93 Å) and 7 Ga at 2.82 to 2.98 Å", "Ga4": "5 Ga (1 at 2.54, 2 at 2.77 and 2 at 3.15 Å), 2 Zn at 2.63 Å and 1 Al at 3.20 Å", "Al": "10 Ga at 2.70 to 3.20 Å and 2 Al at 2.98 Å [cuboctahedron]"}, "lowest_mixture_of_other_formulas": [{"formula": "Ga", "share_of_atoms": 0.727}, {"formula": "Al", "share_of_atoms": 0.182}, {"formula": "Zn", "share_of_atoms": 0.091}], "energy_above_that_mixture_meV_per_atom": 108}, "structure": {"cell": {"a": 17.469, "b": 4.004, "c": 5.722, "beta": 102.93}, "sites": [["Zn", "2a", 0, 0, 0], ["Ga", "4i", 0.1195, 0, 0.7851], ["Ga", "4i", 0.1332, 0, 0.3103], ["Ga", "4i", 0.2946, 0, 0.9117], ["Ga", "4i", 0.4764, 0, 0.6943], ["Al", "4i", 0.2975, 0, 0.4014]], "relaxed_in": "r²SCAN", "before_relaxation": {"source": "a calculated one from the Alexandria database", "space_group": "C2/m", "cell": {"a": 16.917, "b": 4.085, "c": 6.344, "beta": 110.97}, "sites": [["Zn", "2a", 0, 0, 0], ["Ga", "4i", 0.1046, 0, 0.7552], ["Ga", "4i", 0.1462, 0, 0.312], ["Ga", "4i", 0.2972, 0, 0.9126], ["Ga", "4i", 0.4785, 0, 0.6934], ["Al", "4i", 0.3105, 0, 0.3716]]}}, "notes_on_the_results": {"notes": ["DFT reaches this structure both by itself and after a learned potential has taken the relaxation's first steps. No distortion of lower symmetry was looked for, except any that an order of spins or orbitals brings, so the crystal may be unstable against one.", "No moments survive from a start with parallel spins."]}, "run_times": {"relaxation_and_ground_state": ["The learned potential PET-MAD, first guess at the structure, which DFT may not use (11 atoms): 17 s on 4 vCPUs (AMD EPYC).", "r²SCAN single point, 3 runs (11 atoms): from 13 s (200 k-points, light settings) to 16 s (48 k-points, spin-polarised) on 4 vCPUs (AMD EPYC), summing to 43 s.", "r²SCAN single point, 2 runs (11 atoms): 9 s (200 k-points, spin-polarised, light settings) and 11 s (540 k-points) on 16 vCPUs (AMD EPYC).", "r²SCAN relaxation, 5 runs (11 atoms): from 16 s (100 k-points, 13 steps) to 27 s (540 k-points, 7 steps) on 16 vCPUs (AMD EPYC), summing to 1.7 min.", "r²SCAN single point with band energies (11 atoms, 240 k-points, bands at 314 k-points): 15 s on 16 vCPUs (AMD EPYC).", "Together these used 40 vCPU-minutes."]}}